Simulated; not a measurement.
{"material": "amorphous As₂₇Te₇₃", "nominal_atomic_percent": {"As": 27.0, "Te": 73.0}, "how_its_cells_were_made": "A learned potential (a NEP) cooled 6 melts of about 100 atoms (starting temperature 1200 K) at 0.7 to 2.1 K/ps, under 0.3 GPa, and another, PET-MAD, annealed them. VASP, in r²SCAN+rVV10 without spin, then relaxed each glass's atoms and volume at 0 K. The melts were cooled under a load, which was chosen to bring six trial glasses near their measured densities. So fast a quench leaves more disorder than a real glass has, and the composition may really crystallise or unmix.", "cell": "Number 3 of 6. One cell's values scatter about the glass's.", "atoms_in_the_cell": {"As": 26, "Te": 71}, "structure": {"method": "A learned potential's quench, last relaxed in r²SCAN+rVV10 by our DFT code.", "cubic_cell_side_angstrom": 15.006, "positions_angstrom": {"As": [[7.73, 8.05, 2.34], [12.02, 7.19, 6.61], [2.22, 10.31, 13.86], [5.02, 7.62, 10.72], [5.22, 11.55, 4.43], [13.24, 6.64, 11.51], [5.15, 5.13, 10.59], [12.46, 8.65, 10.15], [13.61, 11.49, 14.36], [5.96, 0.25, 1.12], [14.56, 11.62, 3.43], [6.19, 2.5, 0.19], [2.73, 7.82, 9.71], [12.34, 7.68, 13.65], [7.03, 1.93, 12.96], [1.09, 6.4, 12.6], [13.61, 14.82, 7.85], [6.79, 2.28, 7.54], [13.87, 3.14, 1.77], [14.86, 5.29, 0.96], [0.11, 4.46, 5.67], [6.3, 14.6, 12.35], [0.71, 2.27, 3.16], [0.7, 6.56, 4.49], [5.22, 5.22, 13.1], [8.32, 13.56, 13.41]], "Te": [[1.43, 9.81, 2.99], [0.36, 9.78, 12.07], [11.72, 1.09, 4.13], [1.85, 1.02, 1.15], [12.51, 11.54, 1.77], [4.34, 8.09, 2.03], [12.46, 4.22, 3.73], [3.92, 2.04, 11.19], [2.04, 5.3, 2.53], [14.05, 12.97, 9.73], [8.06, 13.38, 2.84], [12.98, 0.72, 0.03], [0.63, 1.43, 8.09], [5.97, 8.04, 4.32], [4.05, 14.22, 7.5], [7.8, 5.22, 10.27], [0.48, 4.07, 13.71], [5.19, 10.46, 0.71], [15.0, 14.82, 11.87], [9.14, 12.39, 11.22], [13.29, 5.01, 7.51], [5.43, 3.81, 4.67], [12.21, 13.59, 13.42], [14.61, 8.36, 14.75], [6.63, 8.25, 8.7], [9.82, 6.11, 5.54], [11.09, 13.14, 6.14], [2.7, 14.48, 11.06], [7.85, 14.36, 8.93], [10.54, 10.21, 12.53], [4.61, 14.03, 14.25], [12.91, 10.49, 5.14], [9.28, 10.9, 3.58], [14.6, 10.95, 7.36], [4.24, 1.91, 8.22], [1.59, 14.59, 6.05], [9.76, 0.4, 7.26], [14.27, 2.29, 10.74], [5.73, 10.83, 8.64], [10.14, 7.71, 3.3], [8.05, 10.37, 5.96], [10.6, 0.62, 1.48], [3.46, 7.08, 13.67], [1.94, 11.55, 10.28], [9.47, 0.94, 13.41], [6.3, 13.96, 4.95], [10.53, 7.6, 8.71], [2.54, 4.77, 6.73], [9.1, 4.23, 2.29], [11.84, 1.28, 9.2], [8.05, 2.36, 9.83], [6.52, 4.85, 7.06], [1.84, 5.42, 10.23], [11.52, 4.73, 11.18], [1.0, 12.56, 14.77], [14.3, 0.08, 3.88], [7.55, 2.37, 3.7], [3.85, 3.17, 14.14], [13.38, 6.91, 3.35], [11.62, 5.61, 0.08], [2.98, 7.46, 7.07], [9.62, 5.3, 13.15], [10.2, 11.08, 7.69], [6.8, 9.31, 13.78], [4.03, 0.34, 2.89], [14.46, 8.37, 8.44], [9.27, 9.82, 14.96], [3.81, 11.04, 6.6], [4.02, 10.88, 12.0], [3.02, 12.2, 2.92], [7.19, 5.76, 1.11]]}}, "density": {"method": "The volume that VASP's r²SCAN+rVV10 gave after the learned potential's quench.", "known_error": "It was about 4% under the measured density in 32 chalcogenide glasses and films.", "g_per_cm3": 5.41}, "thermal_conductivity": {"method": "Calculated by the harmonic theory of Allen and Feldman, in r²SCAN+rVV10 without spin, by our plane-wave PAW DFT code. That relaxed the cell's atoms again at its volume, to 0.003 eV/Å, and found its force constants by perturbation theory, at 300 eV and Γ. They were interpolated to 4×4×4 wavevectors, with the long-ranged forces of the Born charges. A mode's diffusivity sums its couplings to the others by the heat flux, and we gave that sum's delta function a Gaussian's standard deviation of 0.28 meV, which is four spacings of the lower half of the modes. The modes have Bose–Einstein statistics, and the structure is frozen at every temperature. Anharmonicity, the long free paths of sound waves, any electrons' heat and a film's interfaces are left out.", "known_error": "It usually reads low, and it failed its check on changes. For about 35 chalcogenide glasses and films at room temperature, it gave a median of about 0.75 of the measured value, and 0.6 to 1.15 for eight in ten. Most bulk selenides read about 0.7, as did Ge₂Sb₂Te₅, the best-measured film, while one laboratory's films and two Te-rich glasses mostly read high. It followed the changes among bulk Ge–Ga–Se glasses, but among like tellurides it did worse than assuming none. Other temperatures are unchecked, and many such glasses soften or crystallise below 600 K.", "at_300_k_w_per_m_k": 0.115, "along_x_y_and_z_at_300_k_w_per_m_k": [0.115, 0.115, 0.115], "by_temperature_w_per_m_k": {"100 K": 0.109, "150 K": 0.113, "200 K": 0.114, "250 K": 0.115, "300 K": 0.115, "400 K": 0.116, "500 K": 0.116, "600 K": 0.116}}, "dielectric_response": {"method": "Perturbation theory in r²SCAN+rVV10 by our DFT code, on one shifted k-point, with the ions' part from the harmonic modes at Γ. One soft mode can dominate that part in a cell.", "known_error": "These weren't checked against measurements, and defect levels in a quenched cell's gap can inflate them. In 99 chalcogenide cells the electronic constant was a median 6% above that of a method in VASP, and the static one 9%. In this cell, the program warned that the k-points may be too few for this response.", "electronic_dielectric_constant": 16.5, "static_dielectric_constant": 26.3, "mean_born_charges_e": {"As": 1.1, "Te": -0.4}}, "notes_on_the_results": {"remarks": ["1 of the 6 melts showed Bragg peaks at first, and ended amorphous only when cooled again, faster."]}, "run_times": ["r²SCAN+rVV10 relaxation, perturbation theory with a field and Allen–Feldman sums in our DFT code (97 atoms): 3,021 s on 16 vCPUs (AMD EPYC)."]}